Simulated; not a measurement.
{"formula": "DyCdInCl6", "space_group": "P-31c", "property": "band gap", "method": {"name": "HSE06, without phonons or spin–orbit coupling", "program": "our DFT code", "known_error": "In our tests on six semiconductors with 4f electrons in the core, HSE06's gap was narrower than the measured one, mostly an edge of absorption, by 0.35 eV on average and by up to 0.6."}, "notes": ["Real 4f levels can lie within the gap, and absorb light below it.", "The gap with spin–orbit coupling isn't calculated, since our PAW files with 4f electrons in the core are only scalar-relativistic.", "Spin–orbit coupling, which is left out, may narrow this gap.", "The remaining notes are on the crystal's structure and ground state.", "Dy is calculated as trivalent, with its 4f electrons held in the core, so their moment and levels are left out. Its PAW file is pslibrary's, regenerated with an added f projector that was set by agreement with VASP."], "structure": {"cell": {"a": 6.857, "c": 13.228}, "sites": [["Dy", "2c", "1/3", "2/3", 0.25], ["Cd", "2d", "2/3", "1/3", 0.25], ["In", "2b", 0, 0, 0], ["Cl", "12i", -0.0007, 0.3745, 0.1353]], "relaxed_in": "r²SCAN+rVV10", "starting_structure": "a calculated one from the Alexandria database"}, "values": {"band_gap_eV": 3.77, "gap_type": "direct", "valence_top_at": "Γ", "conduction_bottom_at": "Γ", "least_direct_gap_eV": 3.77, "band_gap_with_spin_orbit_eV": null}, "ground_state": {"method": "r²SCAN+rVV10", "program": "our DFT code", "energy_above_hull_meV_per_atom": 40, "band_gap_eV": 3.13, "magnetic_order_without_4f_moments": "none"}, "run_times": {"this_property": ["Our DFT code, HSE06 single point with band energies (18 atoms, 12 k-points, bands at 4 k-points): 3.1 min on 16 vCPUs (Intel Xeon)."]}}